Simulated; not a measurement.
{"formula": "YbCoO3", "space_group": "Pnma", "property": "refractive index and optical absorption", "method": {"name": "r²SCAN+U by independent particles, moved to HSE06's gap, without excitons, local fields, phonons or spin–orbit coupling", "program": "dft", "known_error": "We have no test on compounds of ytterbium, and in our tests on 54 other crystals with direct gaps over 1.2 eV, it missed the refractive index measured below the gap by 3% on average."}, "notes": ["Spin–orbit coupling, which is left out, splits a partly filled f shell, and may change the gap and this spectrum markedly.", "The onsets share the error of HSE06's gap. We have no test on such magnets, and in our tests on 44 magnetic insulators of 3d metals HSE06 missed the measured gap by 0.7 eV on average.", "Coordinates of k are in the reciprocal axes of the conventional cell.", "The remaining notes are on the crystal's structure and ground state.", "r²SCAN binds trivalent Yb too weakly, by about 0.6 eV for each Yb atom beyond its usual error, and divalent YbCl₂ by 0.4, in our tests against measurement. It also puts Yb's filled 4f levels too high, which narrows the gap of a compound of divalent Yb or closes it.", "Beside the open 4f shell of trivalent Ce, Eu or Yb, the gap in r²SCAN+U usually opens at the 4f levels, and was 4 to 8 times too narrow in our tests on five oxides.", "r²SCAN+U can choose the wrong magnetic order, or give one to a crystal that really has none."], "caution": "Some of these results are doubtful; see the notes after them.", "structure": {"cell": {"a": 5.402, "b": 7.304, "c": 5.117}, "sites": [["Yb", "4c", 0.0706, 0.25, 0.4818], ["Co", "4a", 0, 0, 0], ["O", "4c", 0.4668, 0.25, 0.6052], ["O", "8d", 0.1977, 0.5526, 0.6916]], "relaxed_in": "r²SCAN+U (U = 2.3 eV on Co)", "starting_structure": "a measured one from the Crystallography Open Database"}, "values": {"refractive_index_at_long_wavelengths": 2.28, "electronic_permittivity": 5.18, "refractive_index_at_589_nm": 2.36, "refractive_index_at_589_nm_by_polarisation": {"along a": 2.37, "along b": 2.39, "along c": 2.34}, "birefringence_at_long_wavelengths": 0.027, "birefringence_at_589_nm": 0.05, "abbe_number": 17, "onset_of_direct_absorption_at_1_per_μm_eV": 3.17, "onset_above_band_gap_eV": 0.03, "onset_of_direct_absorption_at_10_per_μm_eV": 3.29, "direct_absorption_at_589_nm_per_μm": 0, "efficiency_of_an_ideal_solar_cell_0.5_μm_thick_by_direct_absorption_percent": 2.9}, "ground_state": {"method": "r²SCAN+U", "program": "dft", "energy_above_hull_meV_per_atom": 26, "magnetic_order": "ferromagnetic", "kind_of_order_is_decided_in_this_method": false}, "notes_on_the_results": {"notes": ["The shift to HSE06's gap, of 2.54 eV, is probably set by d or f levels. It would then be false for the other transitions, and this spectrum far from the real one.", "Every transition is moved up by 2.54 eV, which makes the least direct gap 3.17 eV, as in HSE06. The band gap in HSE06 is 3.14 eV, and without a phonon or the flip of a spin nothing is absorbed between the two.", "The transition across r²SCAN+U's least direct gap, at the zone-boundary point k = (0.5, 0, 0.5), is weak: its Kane energy 2|p|²/m is 0.03 eV, as a mean over polarisations (0.00 along a, 0.10 along b and 0.00 along c). Several states lie at each end, and the Kane energy is summed over those at one end. The first transition at that point whose mean Kane energy is 1 eV or more lies 2.23 eV higher.", "Some polarisation reaches 1 per μm at 3.17 eV, and at 3.32 eV all of them do, a spread of 0.15 eV. By axis, it is first reached at 3.25 eV along a, 3.17 eV along b and 3.32 eV along c.", "Up to 10 eV, the mean ε₂, smoothed, has peaks of 2.0 at 3.4 eV, 5.8 at 5.6 eV and 3.6 at 8.8 eV.", "Sunlight (AM1.5G) offers 1.2 mA/cm² above the band gap of 3.14 eV, of which a film 500 nm thick on a mirror, with no reflection at its front, absorbs 1.1. With only the radiative loss of a perfect absorber with that gap, a film's efficiency would be 2.9%. That is as uncertain as the absorption near the edge.", "The shift exceeds the gap that it corrects, so the strength of the absorption near the edge is uncertain. Where that absorption is strong, the index is uncertain too, even at long wavelengths. In a magnet one shift for all transitions is crude, and those within an ion's own shell, which colour many such crystals, are missing. Its magnetic order, with its orbitals, has less symmetry than the given structure, and so adds to any difference between polarisations. Domains, or warmth, would average that part out. r²SCAN+U misplaces the f levels of Yb, so the transitions from or to them are unreliable.", "If this gap lies between the filled and the empty d levels of Co, HSE06 may overstate it, since in pyrite it sets such levels over 1 eV farther apart than GW does (Zhang and Jiang, 2021, Front. Chem. 9, 747972). The onsets would then be too high, and the index too low.", "The remaining notes are on the crystal's structure and ground state.", "The magnetic order is undecided, since no other order was obtained on this structure.", "A distortion to a lower symmetry shifts atoms by up to 0.02 Å, which is averaged out in the structure that is given."]}, "run_times": {"this_property": ["HSE06 single point with band energies (20 atoms, 36 k-points, bands at 12 k-points, spin-polarised): 59 min on 16 vCPUs (AMD EPYC).", "r²SCAN+U single point with independent-particle optics, with its SCF unconverged, 4 runs (20 atoms, 200 k-points, spin-polarised): from 3.5 min (1 k-point for the optics, 65 empty bands) to 8.1 min (90 empty bands) on 16 vCPUs (AMD EPYC), summing to 20 min.", "r²SCAN+U single point with independent-particle optics, 2 runs (20 atoms, 200 k-points, spin-polarised): 5.0 min (1 k-point for the optics, 65 empty bands) and 27 min (90 empty bands) on 32 vCPUs (AMD EPYC).", "Together these used 38 vCPU-hours."]}}